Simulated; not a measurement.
{"material": "KNbO₃/SrSnO₃ on SrSnO₃(001)", "family": "junctions of perovskite oxides", "design": {"substrate": "SrSnO3", "face": "001", "first": "KNbO3", "second": "SrSnO3"}, "junction": "KNbO₃/SrSnO₃ on SrSnO₃(001)", "structure": "perovskite", "substrate": "SrSnO₃", "face": "(001)", "method": {"program": "dft", "version": "0.2.0 for most permittivities and relaxations of superlattices", "settings": "PAW at 520 eV. Each layer is relaxed in r²SCAN as a strained bulk crystal. Its band edges are those of a dielectric-dependent hybrid, which is PBE0 with its share of exact exchange set once to the inverse of the layer's electronic permittivity in r²SCAN. r²SCAN adds the shifts from a finer k-mesh and from spin–orbit coupling. The potentials at the atoms of an r²SCAN superlattice line up the two layers, whose middles are held while the interfaces relax, and the barriers are the mean of its two interfaces'."}, "check_against_measurements": {"summary": "The barrier for holes was compared with five measured junctions (Schafranek et al., 2011; Treske et al., 2015; Baniecki et al., 2017; Kim et al., 2019; Hoffmann et al., 2026), which are too few for a verdict. Two of the five are photoemission values that their authors think 0.3 and 0.4 eV too small, and two more junctions were left out since laboratories disagree. Its mean error was 0.58 eV in a value, more than the measured values' mean size of 0.34 eV, and 0.43 eV in a change between two junctions, which beats predicting no change (0.73 eV) only through one of the five. Two barriers calculated as 1.1 eV were measured as 0.16 and 0.30 eV, and one calculated as −0.54 eV as 0.15 eV. HSE06, which hadn't been chosen beforehand, did better on the same five, with 0.37 eV in a value and 0.16 eV in a change. The barrier for electrons did worse than predicting no change, with a mean error of 1.2 eV on six junctions, whose values were derived from valence offsets and gaps, or from tunnelling fits that their authors call underestimates (Kim et al., 2017 and 2019; Cho et al., 2021). Alloys and the gaps are unchecked.", "properties": {"barrier for holes": {"bar": "missed, with too few cases, an error in a change of 0.43 eV, against a bar of 0.35 and 0.73 for predicting no change, and an error in a value of 0.58 eV, against a bar of 0.17", "least_change_taken_as_resolved": "0.75 eV"}}, "failed": {"barrier for electrons": "an error in a change of 0.83 eV, against a bar of 0.13 and 0.27 for predicting no change"}}, "warnings": "An alloy is one small ordered cell, the interfaces are undoped, and the atoms don't vibrate. Whether a layer could be grown, or would relax its strain, separate or take another structure, is untested. Each bulk layer keeps a centre of inversion, so a ferroelectric is calculated unpolarised. The superlattice's free planes can polarise. In five junctions with a titanate, barring their moves in the plane changed the r²SCAN line-up by up to 0.05 eV. Relaxed in the DFT code's r²SCAN, eleven alloys' lattice constants lay from 0.1% below to 0.8% above the interpolated ones, so an alloy's strains can be out by that much. Two B cations in equal amounts are in rock-salt order, whose gap may be far from a random alloy's. The layers share an AO plane at one interface and a BO₂ plane at the other, and the barriers are the mean of the two. Those planes leave no charge even where the cations' valences differ, so any electron gas is left out.", "definitions": "The barrier for electrons is the second layer's conduction edge less the first's, and that for holes is the first's valence edge less the second's. Of the four methods, the last is the result, and the only one that the check against measurements speaks of. The substrate only sets the lattice in the plane. Strain is positive under tension, against a lattice that in an alloy is interpolated linearly between calculated ones.", "barriers_from_the_first_layer_into_the_second_eV": {"r²SCAN": {"electrons": 0.623, "holes": 0.14}, "HSE06": {"electrons": 0.541, "holes": 0.261}, "dielectric-dependent hybrid": {"electrons": 0.712, "holes": 0.731}, "that hybrid with spin–orbit coupling": {"electrons": 0.751, "holes": 0.734}}, "calculated_alignment": "straddling (type I)", "layers": [{"material": "KNbO₃", "is_an_ordered_model_of_an_alloy": false, "strains_along_the_cell_vectors_in_the_plane_percent": [1.26, 1.26], "principal_strains_in_the_plane_percent": [1.26, 1.26], "strain_along_the_growth_percent": -0.46, "mean_bonds_A": {"Nb–O": 2.012}, "mean_B_O_B_angles_degrees": {"in the plane": 180.0, "across the plane": 180.0}, "electronic_permittivity_r2scan": 5.8, "share_of_exact_exchange": 0.172, "orbitals_of_the_edges_r2scan": {"valence": {"O 2p": 1.0}, "conduction": {"Nb 4d": 1.0}}, "gap_eV": {"r²SCAN": 1.868, "HSE06": 2.74, "dielectric-dependent hybrid": 2.834, "that hybrid with spin–orbit coupling": 2.796}, "structure_before_relaxing_A": {"symbols": ["O", "O", "O", "O", "O", "O", "O", "O", "O", "O", "O", "O", "Nb", "Nb", "Nb", "Nb", "K", "K", "K", "K"], "cell": [[5.723, 0.0, 0.0], [0.0, 5.723, 0.0], [0.0, 0.0, 7.932362]], "positions": [[1.287675, 1.573825, -0.198337], [4.149175, 1.287675, 0.198337], [1.573825, 4.435325, -0.198337], [4.435325, 4.149175, 0.198337], [0.286109, 0.0, 1.98309], [2.575391, 2.8615, 1.98309], [1.287675, 1.573825, 4.164518], [4.149175, 1.287675, 3.767844], [1.573825, 4.435325, 4.164518], [4.435325, 4.149175, 3.767844], [-0.286109, 0.0, 5.949271], [3.147609, 2.8615, 5.949271], [0.0, 0.0, 0.0], [2.8615, 2.8615, 0.0], [0.0, 0.0, 3.966181], [2.8615, 2.8615, 3.966181], [2.8615, 0.0, 1.98309], [0.0, 2.8615, 1.98309], [2.8615, 0.0, 5.949271], [0.0, 2.8615, 5.949271]]}, "structure_after_relaxing_A": {"symbols": ["O", "O", "O", "O", "O", "O", "O", "O", "O", "O", "O", "O", "Nb", "Nb", "Nb", "Nb", "K", "K", "K", "K"], "cell": [[5.723, 0.0, 0.0], [0.0, 5.723, 0.0], [0.0, 0.0, 7.955222]], "positions": [[1.430744, 1.430753, 7.954937], [4.292244, 1.430747, 0.000285], [1.430756, 4.292253, 7.954937], [4.292256, 4.292247, 0.000285], [0.000413, -2e-06, 1.988806], [2.861087, 2.861498, 1.988806], [1.430744, 1.430753, 3.977896], [4.292244, 1.430747, 3.977326], [1.430756, 4.292253, 3.977896], [4.292256, 4.292247, 3.977326], [5.722587, 2e-06, 5.966417], [2.861913, 2.861502, 5.966417], [0.0, 0.0, 0.0], [2.8615, 2.8615, 0.0], [0.0, 0.0, 3.977611], [2.8615, 2.8615, 3.977611], [2.861495, -1e-06, 1.988806], [5e-06, 2.861499, 1.988806], [2.861505, 1e-06, 5.966417], [-5e-06, 2.861501, 5.966417]]}}, {"material": "SrSnO₃", "is_an_ordered_model_of_an_alloy": false, "strains_along_the_cell_vectors_in_the_plane_percent": [0.0, 0.0], "principal_strains_in_the_plane_percent": [0.0, 0.0], "strain_along_the_growth_percent": -0.06, "mean_bonds_A": {"Sn–O": 2.06}, "mean_B_O_B_angles_degrees": {"in the plane": 158.3, "across the plane": 158.1}, "electronic_permittivity_r2scan": 3.98, "share_of_exact_exchange": 0.251, "orbitals_of_the_edges_r2scan": {"valence": {"O 2p": 0.992, "Sr 4p": 0.006}, "conduction": {"O 2s": 0.236, "O 2p": 0.208, "Sn 5s": 0.456, "Sr 4s": 0.007, "Sr 5s": 0.092}}, "gap_eV": {"r²SCAN": 2.631, "HSE06": 3.542, "dielectric-dependent hybrid": 4.276, "that hybrid with spin–orbit coupling": 4.281}, "structure_before_relaxing_A": {"symbols": ["O", "O", "O", "O", "O", "O", "O", "O", "O", "O", "O", "O", "Sn", "Sn", "Sn", "Sn", "Sr", "Sr", "Sr", "Sr"], "cell": [[5.723, 0.0, 0.0], [0.0, 5.723, 0.0], [0.0, 0.0, 8.094]], "positions": [[1.287675, 1.573825, -0.202339], [4.149175, 1.287675, 0.202339], [1.573825, 4.435325, -0.202339], [4.435325, 4.149175, 0.202339], [0.286166, 0.0, 2.0235], [2.575334, 2.8615, 2.0235], [1.287675, 1.573825, 4.249339], [4.149175, 1.287675, 3.844661], [1.573825, 4.435325, 4.249339], [4.435325, 4.149175, 3.844661], [-0.286166, 0.0, 6.0705], [3.147666, 2.8615, 6.0705], [0.0, 0.0, 0.0], [2.8615, 2.8615, 0.0], [0.0, 0.0, 4.047], [2.8615, 2.8615, 4.047], [2.8615, 0.0, 2.0235], [0.0, 2.8615, 2.0235], [2.8615, 0.0, 6.0705], [0.0, 2.8615, 6.0705]]}, "structure_after_relaxing_A": {"symbols": ["O", "O", "O", "O", "O", "O", "O", "O", "O", "O", "O", "O", "Sn", "Sn", "Sn", "Sn", "Sr", "Sr", "Sr", "Sr"], "cell": [[5.723, 0.0, 0.0], [0.0, 5.723, 0.0], [0.0, 0.0, 8.089537]], "positions": [[1.243903, 1.615774, 7.803698], [4.105403, 1.245726, 0.285839], [1.617597, 4.477274, 7.803698], [4.479097, 4.107226, 0.285839], [0.38416, 0.076092, 2.022384], [2.47734, 2.937592, 2.022384], [1.243903, 1.615774, 4.330608], [4.105403, 1.245726, 3.758929], [1.617597, 4.477274, 4.330608], [4.479097, 4.107226, 3.758929], [5.33884, -0.076092, 6.067153], [3.24566, 2.785408, 6.067153], [0.0, 0.0, -0.0], [2.8615, 2.8615, -0.0], [-0.0, 0.0, 4.044769], [2.8615, 2.8615, 4.044769], [2.892675, -0.151391, 2.022384], [-0.031175, 2.710109, 2.022384], [2.830325, 0.151391, 6.067153], [0.031175, 3.012891, 6.067153]]}}], "superlattice": {"thicknesses_A": {"KNbO₃": 21.9, "SrSnO₃": 26.3}, "atoms_held": [1, 3, 6, 8, 11, 14, 17, 20, 23, 26, 29, 31, 34, 36, 39, 42, 45, 48, 51, 53, 56, 59, 63, 66, 70, 73, 76, 79, 82, 85, 89, 92, 95, 98, 102, 105, 108, 111, 115, 118], "structure_before_relaxing_A": {"symbols": ["O", "O", "O", "O", "O", "O", "O", "O", "O", "O", "O", "O", "O", "O", "O", "O", "O", "O", "O", "O", "O", "O", "O", "O", "O", "O", "O", "O", "O", "O", "O", "O", "O", "Nb", "Nb", "Nb", "Nb", "Nb", "Nb", "Nb", "Nb", "Nb", "Nb", "Nb", "K", "K", "K", "K", "K", "K", "K", "K", "K", "K", "K", "O", "O", "O", "O", "O", "O", "O", "O", "O", "O", "O", "O", "O", "O", "O", "O", "O", "O", "O", "O", "O", "O", "O", "O", "O", "O", "O", "O", "O", "O", "O", "O", "O", "O", "O", "O", "O", "O", "O", "Sn", "Sn", "Sn", "Sn", "Sn", "Sn", "Sn", "Sn", "Sn", "Sn", "Sn", "Sn", "Sn", "Sr", "Sr", "Sr", "Sr", "Sr", "Sr", "Sr", "Sr", "Sr", "Sr", "Sr", "Sr", "Sr"], "cell": [[5.723, 0.0, 0.0], [0.0, 5.723, 0.0], [0.0, 0.0, 48.167856]], "positions": [[1.430744, 1.430753, 48.167571], [1.430744, 1.430753, 7.954937], [1.430744, 1.430753, 15.910159], [4.292244, 1.430747, 7.955507], [4.292244, 1.430747, 15.910729], [1.430756, 4.292253, 48.167571], [1.430756, 4.292253, 7.954937], [1.430756, 4.292253, 15.910159], [4.292256, 4.292247, 7.955507], [4.292256, 4.292247, 15.910729], [0.000413, 5.722998, 1.988806], [0.000413, 5.722998, 9.944028], [0.000413, 5.722998, 17.89925], [2.861087, 2.861498, 1.988806], [2.861087, 2.861498, 9.944028], [2.861087, 2.861498, 17.89925], [1.430744, 1.430753, 3.977896], [1.430744, 1.430753, 11.933118], [1.430744, 1.430753, 19.88834], [4.292244, 1.430747, 3.977326], [4.292244, 1.430747, 11.932548], [4.292244, 1.430747, 19.88777], [1.430756, 4.292253, 3.977896], [1.430756, 4.292253, 11.933118], [1.430756, 4.292253, 19.88834], [4.292256, 4.292247, 3.977326], [4.292256, 4.292247, 11.932548], [4.292256, 4.292247, 19.88777], [5.722587, 2e-06, 5.966417], [5.722587, 2e-06, 13.921639], [2.861913, 2.861502, 5.966417], [2.861913, 2.861502, 13.921639], [2.861913, 2.861502, 21.876861], [0.0, 0.0, -0.0], [0.0, 0.0, 7.955222], [0.0, 0.0, 15.910444], [2.8615, 2.8615, 7.955222], [2.8615, 2.8615, 15.910444], [0.0, 0.0, 3.977611], [0.0, 0.0, 11.932833], [0.0, 0.0, 19.888055], [2.8615, 2.8615, 3.977611], [2.8615, 2.8615, 11.932833], [2.8615, 2.8615, 19.888055], [2.861495, 5.722999, 1.988806], [2.861495, 5.722999, 9.944028], [2.861495, 5.722999, 17.89925], [5e-06, 2.861499, 1.988806], [5e-06, 2.861499, 9.944028], [5e-06, 2.861499, 17.89925], [2.861505, 1e-06, 5.966417], [2.861505, 1e-06, 13.921639], [5.722995, 2.861501, 5.966417], [5.722995, 2.861501, 13.921639], [5.722995, 2.861501, 21.876861], [1.243903, 1.615774, 23.613406], [1.243903, 1.615774, 31.702943], [1.243903, 1.615774, 39.79248], [4.105403, 1.245726, 24.185084], [4.105403, 1.245726, 32.274621], [4.105403, 1.245726, 40.364158], [4.105403, 1.245726, 0.285839], [1.617597, 4.477274, 23.613406], [1.617597, 4.477274, 31.702943], [1.617597, 4.477274, 39.79248], [4.479097, 4.107226, 24.185084], [4.479097, 4.107226, 32.274621], [4.479097, 4.107226, 40.364158], [4.479097, 4.107226, 0.285839], [0.38416, 0.076092, 25.921629], [0.38416, 0.076092, 34.011166], [0.38416, 0.076092, 42.100703], [2.47734, 2.937592, 25.921629], [2.47734, 2.937592, 34.011166], [2.47734, 2.937592, 42.100703], [1.243903, 1.615774, 28.229853], [1.243903, 1.615774, 36.31939], [1.243903, 1.615774, 44.408927], [4.105403, 1.245726, 27.658174], [4.105403, 1.245726, 35.747711], [4.105403, 1.245726, 43.837248], [1.617597, 4.477274, 28.229853], [1.617597, 4.477274, 36.31939], [1.617597, 4.477274, 44.408927], [4.479097, 4.107226, 27.658174], [4.479097, 4.107226, 35.747711], [4.479097, 4.107226, 43.837248], [5.33884, 5.646908, 21.876861], [5.33884, 5.646908, 29.966398], [5.33884, 5.646908, 38.055935], [5.33884, 5.646908, 46.145472], [3.24566, 2.785408, 29.966398], [3.24566, 2.785408, 38.055935], [3.24566, 2.785408, 46.145472], [0.0, -0.0, 23.899245], [0.0, -0.0, 31.988782], [0.0, -0.0, 40.078319], [2.8615, 2.8615, 23.899245], [2.8615, 2.8615, 31.988782], [2.8615, 2.8615, 40.078319], [2.8615, 2.8615, -0.0], [0.0, -0.0, 27.944014], [0.0, -0.0, 36.033551], [0.0, -0.0, 44.123088], [2.8615, 2.8615, 27.944014], [2.8615, 2.8615, 36.033551], [2.8615, 2.8615, 44.123088], [2.892675, 5.571609, 25.921629], [2.892675, 5.571609, 34.011166], [2.892675, 5.571609, 42.100703], [5.691825, 2.710109, 25.921629], [5.691825, 2.710109, 34.011166], [5.691825, 2.710109, 42.100703], [2.830325, 0.151391, 21.876861], [2.830325, 0.151391, 29.966398], [2.830325, 0.151391, 38.055935], [2.830325, 0.151391, 46.145472], [0.031175, 3.012891, 29.966398], [0.031175, 3.012891, 38.055935], [0.031175, 3.012891, 46.145472]]}, "structure_after_relaxing_A": {"symbols": ["O", "O", "O", "O", "O", "O", "O", "O", "O", "O", "O", "O", "O", "O", "O", "O", "O", "O", "O", "O", "O", "O", "O", "O", "O", "O", "O", "O", "O", "O", "O", "O", "O", "Nb", "Nb", "Nb", "Nb", "Nb", "Nb", "Nb", "Nb", "Nb", "Nb", "Nb", "K", "K", "K", "K", "K", "K", "K", "K", "K", "K", "K", "O", "O", "O", "O", "O", "O", "O", "O", "O", "O", "O", "O", "O", "O", "O", "O", "O", "O", "O", "O", "O", "O", "O", "O", "O", "O", "O", "O", "O", "O", "O", "O", "O", "O", "O", "O", "O", "O", "O", "Sn", "Sn", "Sn", "Sn", "Sn", "Sn", "Sn", "Sn", "Sn", "Sn", "Sn", "Sn", "Sn", "Sr", "Sr", "Sr", "Sr", "Sr", "Sr", "Sr", "Sr", "Sr", "Sr", "Sr", "Sr", "Sr"], "cell": [[5.723, 0.0, 0.0], [0.0, 5.723, 0.0], [0.0, 0.0, 48.167856]], "positions": [[1.403991, 1.410331, 47.95416], [1.430744, 1.430753, 7.954937], [1.392873, 1.415262, 15.901489], [4.292244, 1.430747, 7.955507], [4.256892, 1.448105, 15.922836], [1.409406, 4.33718, 47.946065], [1.430756, 4.292253, 7.954937], [1.393298, 4.309151, 15.900889], [4.292256, 4.292247, 7.955507], [4.256769, 4.276954, 15.922396], [0.059448, 5.725697, 1.971095], [0.000413, 5.722998, 9.944028], [-0.001878, 5.721992, 17.904846], [2.767925, 2.867654, 2.03683], [2.861087, 2.861498, 9.944028], [2.783964, 2.862528, 17.889531], [1.392277, 1.41436, 4.010413], [1.430744, 1.430753, 11.933118], [1.426315, 1.39128, 19.969377], [4.263732, 1.446236, 3.963995], [4.292244, 1.430747, 11.932548], [4.25206, 1.435685, 19.826583], [1.392818, 4.316729, 4.011799], [1.430756, 4.292253, 11.933118], [1.420946, 4.329651, 19.963726], [4.263355, 4.284564, 3.965418], [4.292256, 4.292247, 11.932548], [4.238569, 4.307222, 19.834075], [5.693099, 0.002575, 5.974016], [5.722587, 2e-06, 13.921639], [2.852429, 2.863237, 5.972797], [2.861913, 2.861502, 13.921639], [2.984803, 2.836142, 21.818406], [-0.029553, 0.019432, 0.011627], [0.0, 0.0, 7.955222], [0.160432, 0.000328, 15.907875], [2.8615, 2.8615, 7.955222], [3.018347, 2.862443, 15.912675], [0.162254, 0.005216, 3.998061], [0.0, 0.0, 11.932833], [0.134248, 0.005408, 19.89325], [3.021303, 2.866579, 3.964883], [2.8615, 2.8615, 11.932833], [3.019752, 2.872618, 19.882674], [2.900454, 5.730784, 1.992696], [2.861495, 5.722999, 9.944028], [2.93151, 5.727982, 17.875737], [0.039805, 2.872496, 1.990231], [5e-06, 2.861499, 9.944028], [0.079726, 2.863422, 17.897649], [2.903681, 0.001991, 5.985378], [2.861505, 1e-06, 13.921639], [5.759431, 2.863718, 5.987241], [5.722995, 2.861501, 13.921639], [5.768168, 2.888762, 21.912255], [1.343814, 1.516392, 23.725062], [1.243903, 1.615774, 31.702943], [1.240223, 1.617243, 39.801184], [4.146068, 1.253679, 24.07063], [4.105403, 1.245726, 32.274621], [4.101504, 1.240225, 40.365792], [4.334281, 1.419397, 0.021535], [1.653683, 4.482989, 23.688947], [1.617597, 4.477274, 31.702943], [1.620311, 4.478512, 39.799011], [4.436812, 4.148555, 24.130328], [4.479097, 4.107226, 32.274621], [4.48171, 4.101666, 40.365001], [4.323581, 4.331949, 0.012256], [0.33989, 0.050322, 25.92827], [0.38416, 0.076092, 34.011166], [0.364338, 0.065269, 42.097623], [2.518368, 2.924255, 25.927042], [2.47734, 2.937592, 34.011166], [2.496394, 2.932582, 42.100028], [1.237766, 1.622364, 28.212439], [1.243903, 1.615774, 36.31939], [1.203961, 1.64262, 44.3676], [4.096969, 1.23405, 27.664014], [4.105403, 1.245726, 35.747711], [4.076541, 1.205875, 43.895499], [1.628286, 4.484354, 28.220868], [1.617597, 4.477274, 36.31939], [1.649721, 4.50338, 44.376517], [4.498611, 4.086765, 27.673422], [4.479097, 4.107226, 35.747711], [4.504654, 4.07053, 43.904497], [5.507799, 5.710689, 21.812221], [5.342072, 5.648259, 29.969009], [5.33884, 5.646908, 38.055935], [5.476439, 5.700314, 46.157786], [3.243069, 2.782015, 29.969725], [3.24566, 2.785408, 38.055935], [3.145528, 2.810322, 46.142667], [0.03399, -0.025542, 23.899713], [0.0, 0.0, 31.988782], [-0.003311, -0.002319, 40.074658], [2.856649, 2.849955, 23.905725], [2.8615, 2.8615, 31.988782], [2.863647, 2.859475, 40.075469], [2.859548, 2.879688, 0.004383], [-0.003986, -0.002531, 27.946598], [0.0, 0.0, 36.033551], [0.010832, -0.012883, 44.117706], [2.868736, 2.863306, 27.94709], [2.8615, 2.8615, 36.033551], [2.846264, 2.847454, 44.12224], [2.880807, 5.599895, 25.890242], [2.892675, 5.571609, 34.011166], [2.88699, 5.566869, 42.106013], [5.704565, 2.719753, 25.899114], [5.691825, 2.710109, 34.011166], [5.694458, 2.706173, 42.108269], [2.917319, 0.063942, 21.944853], [2.830261, 0.15259, 29.960822], [2.830325, 0.151391, 38.055935], [2.86589, 0.07104, 46.178146], [0.03241, 3.011948, 29.958366], [0.031175, 3.012891, 38.055935], [-0.010124, 2.930953, 46.18007]]}}, "run_times": ["r²SCAN relaxation of a strained layer in the DFT code, 4 runs (20 atoms): 24 to 40 s each on 16 vCPUs (AMD EPYC, Intel Xeon).", "r²SCAN bands and permittivity of a strained layer in the DFT code, 2 runs (20 atoms): 63 to 104 s each on 16 vCPUs (AMD EPYC, Intel Xeon).", "r²SCAN, HSE06, dielectric-dependent hybrid and spin–orbit levels of a strained layer in the DFT code, 2 runs (20 atoms): 164 to 184 s each on 16 vCPUs (Intel Xeon).", "r²SCAN relaxation of the superlattice (120 atoms): 356 s on 16 vCPUs (Intel Xeon)."]}